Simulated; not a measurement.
{"material": "amorphous SiO₂/largely crystalline HfO₂ with an oxide layer of 75% Ba and 25% Eu", "family": "dipole layers between amorphous silica and largely crystalline hafnia", "design": {"dopant": "Eu", "codopant": "Ba", "share": 75}, "added_cations_1e14_per_cm2": {"Ba": 5.44, "Eu": 1.81}, "method": "Learned potentials made this structure. NEP89 quenched the two films, and PET-MAD relaxed them, and then, with every mass set to 25 u, melted the middle of the stack at 5000 K, held it at 3200 K for 4.5 ps, cooled it to 1400 K in 9 ps and then to 100 K, and relaxed it. r²SCAN in VASP at 420 eV (PAW, Γ point, dipole correction) then relaxed it for up to 12 steps, towards 0.12 eV/Å. Atoms tagged 0 stayed where the potentials put them, and those tagged 2 moved as one body. A threshold shift is the vacuum step of a blank, which is the same stack with a layer of HfO₂, less this stack's. The learned potential is poor for open 4f shells, so it melted Y in place of Eu, and only the DFT relaxation tells the two apart. There Eu is trivalent, with its 4f electrons held in the core, so their levels are left out of the gap. Our DFT code has no PAW file of Eu, Gd or Yb with 4f in the core, so VASP calculated these cells. The undoped ones are our DFT code's.", "check_against_measurements": "This method missed its check: for six elements, differences between mean shifts were 0.32 V off, where 0.25 was allowed and predicting no change gives 0.44. That supports a large change's direction, and not its size. The other quantities are unchecked. No measured shift was compared for Ba. No measured shift was compared for Eu.", "limits": "There is no silicon channel, gate metal or fixed charge, and the layer was put at the interface by hand. The potentials have no explicit long-range electrostatics. PET-MAD's energies favour large dipoles more than r²SCAN's do, so it probably exaggerates differences between layers. The slab's free faces can set its gap. The melt's height is fixed by an assumed volume for each oxide, which the added thickness mostly repeats.", "note": "This is one small glass. Its step scatters from glass to glass by 0.6 to 1.2 V, depending on the layer, so only the mean of many is a prediction. A state's shares are of its weight inside VASP's PAW spheres, and another division would give other shares.", "zero_of_the_shifts": "The blank only adds HfO₂ to HfO₂, which should shift nothing, yet its vacuum step lies 0.26 ± 0.05 V from that of the stack with no layer, for an unknown cause. So the zero of these shifts is unsure by about that much, and those from the blank were mostly more negative than the measured ones.", "threshold_shift_of_all_cells_V": {"mean": -1.198, "standard_error": 0.086, "cells": 127, "mean_from_the_stack_with_no_layer": -0.934}, "r2SCAN": {"vacuum_step_hafnia_less_silica_eV": -0.596, "slab_gap_eV": 3.917, "highest_filled_state_shares": {"Si": 0.0, "O": 0.86, "Hf": 0.01, "Ba": 0.02, "Eu": 0.11}, "lowest_empty_state_shares": {"Si": 0.0, "O": 0.14, "Hf": 0.86, "Ba": 0.0, "Eu": 0.0}, "threshold_shift_V": -1.317, "largest_force_left_eV_per_angstrom": 0.202, "dopants": {"Ba": {"effective_coordination_number": 4.53, "oxygen_bond_angstrom": 2.648, "share_of_its_oxygens_on_Si": 0.55, "share_of_its_oxygens_on_Hf": 0.41}, "Eu": {"effective_coordination_number": 5.25, "oxygen_bond_angstrom": 2.292, "share_of_its_oxygens_on_Si": 0.3, "share_of_its_oxygens_on_Hf": 0.6}}, "Si_O_Si_bridges": 44, "oxygens_on_one_Si": 8, "O_O_bonds": 0}, "structure_from_the_learned_potentials": {"cell_angstrom": [10.5, 10.5, 30.0], "elements": "Si Si O O O O Si Si O Si Si Si O O Si O O O O O Si Si Si O Si Si O O Si Si O Si O O O O O Si Si O O O O O O O O O O O Si O Si O O O Si O O O Si O O O O O O O O Si Si O O O O O O O O Hf Hf O Hf Hf O O Hf O O Hf Hf O O O Hf O O O O O O O Hf O O Hf Hf Hf Hf O O Hf Hf O O O Hf Hf O O O O O O Hf O O Hf Hf O O O O Hf O O Hf O O O Hf O Hf O O O Ba Eu O O Ba O Ba Ba O O Ba Eu O Ba O", "tags": "01010001011101111101010101100000111011110001101110110101101000011001101012222211222222211221121212121111111222211221222111212212121221111122111111111111111111111", "positions_angstrom": [[0.085, 1.847, 6.428], [0.919, 7.897, 9.3], [5.733, 1.923, 9.09], [3.869, 3.456, 12.793], [9.48, 2.924, 5.796], [9.494, 8.159, 6.367], [8.336, 3.964, 6.423], [1.734, 6.779, 11.796], [6.788, 7.422, 6.138], [3.217, 2.576, 11.665], [6.838, 2.306, 10.179], [4.29, 10.364, 12.926], [6.843, 3.628, 5.849], [3.342, 6.814, 11.737], [4.716, 7.588, 11.342], [3.545, 0.936, 11.897], [5.839, 6.422, 11.482], [10.222, 0.746, 14.614], [8.656, 5.58, 6.319], [10.381, 6.671, 15.49], [0.212, 9.227, 6.719], [0.381, 3.876, 11.464], [4.4, 2.756, 8.695], [9.793, 3.745, 12.718], [8.275, 7.118, 6.799], [8.888, 7.228, 9.809], [1.193, 8.105, 10.936], [4.267, 8.167, 5.356], [3.259, 9.254, 6.106], [3.869, 7.798, 8.475], [1.657, 8.867, 5.995], [5.261, 3.991, 6.11], [7.527, 2.452, 13.697], [8.302, 5.988, 10.68], [1.304, 6.994, 13.312], [4.216, 2.88, 5.484], [4.851, 8.99, 12.158], [7.019, 1.096, 12.968], [0.539, 7.75, 14.516], [3.637, 3.031, 10.107], [1.594, 2.156, 5.878], [10.28, 0.24, 6.232], [2.362, 7.375, 8.902], [4.744, 8.018, 9.788], [3.425, 9.908, 14.164], [8.092, 7.309, 8.42], [8.318, 1.746, 9.692], [1.523, 2.71, 11.668], [6.736, 3.898, 10.532], [3.715, 9.208, 7.677], [7.007, 5.313, 11.334], [9.033, 8.61, 10.544], [5.203, 6.975, 6.035], [9.928, 8.762, 13.882], [8.313, 3.641, 8.004], [8.057, 9.672, 15.601], [9.119, 10.11, 14.498], [0.012, 2.103, 8.029], [10.356, 6.71, 9.217], [4.516, 6.73, 7.475], [3.172, 1.799, 6.155], [5.078, 5.465, 5.41], [3.427, 1.845, 7.766], [1.102, 5.336, 11.382], [10.084, 3.559, 10.085], [3.462, 0.288, 5.599], [4.916, 3.97, 7.722], [5.636, 0.585, 13.635], [6.603, 1.378, 11.454], [9.313, 2.744, 8.897], [8.379, 3.872, 13.603], [0.502, 9.185, 8.337], [10.349, 9.242, 17.357], [4.247, 4.277, 22.831], [1.77, 2.521, 24.589], [4.58, 6.026, 24.643], [9.829, 2.519, 24.643], [1.771, 6.024, 24.59], [5.286, 7.788, 18.813], [9.382, 6.08, 19.462], [3.137, 9.523, 23.116], [7.019, 9.525, 24.587], [5.724, 7.772, 24.217], [0.473, 4.269, 24.218], [4.247, 0.774, 22.832], [1.719, 7.774, 22.63], [0.472, 7.77, 24.217], [3.33, 6.358, 16.985], [2.772, 0.88, 18.885], [0.475, 0.77, 24.219], [8.388, 9.522, 23.116], [8.203, 0.01, 13.104], [5.45, 4.431, 18.642], [9.499, 0.771, 22.831], [4.244, 2.629, 18.776], [6.97, 7.77, 22.63], [5.627, 2.6, 20.454], [1.77, 9.522, 24.589], [8.049, 7.636, 18.834], [7.021, 6.025, 24.59], [8.078, 6.067, 21.038], [7.982, 0.724, 18.784], [6.729, 4.297, 20.418], [10.405, 0.38, 19.783], [10.252, 2.278, 17.483], [1.634, 7.631, 20.624], [1.759, 4.268, 20.544], [3.136, 6.026, 23.116], [5.722, 0.772, 24.218], [4.579, 9.522, 24.643], [7.017, 2.522, 24.588], [4.118, 9.55, 19.057], [9.226, 9.487, 18.928], [9.83, 6.02, 24.641], [1.719, 4.273, 22.633], [2.976, 6.055, 20.874], [8.386, 2.52, 23.117], [8.387, 6.021, 23.116], [4.577, 2.526, 24.644], [4.136, 9.572, 17.06], [0.456, 2.784, 20.303], [2.598, 9.56, 20.914], [9.497, 4.268, 22.832], [2.921, 2.555, 21.012], [3.137, 2.525, 23.116], [6.969, 0.772, 22.632], [5.544, 6.828, 15.008], [5.722, 4.274, 24.219], [9.355, 2.307, 19.164], [6.967, 4.274, 22.633], [2.856, 4.241, 18.889], [1.72, 0.775, 22.631], [9.498, 7.772, 22.829], [6.645, 7.776, 20.448], [0.049, 5.632, 17.944], [4.351, 2.535, 16.848], [6.696, 0.77, 20.47], [8.379, 4.241, 19.125], [4.248, 7.774, 22.829], [9.829, 9.52, 24.642], [1.654, 0.958, 20.516], [0.431, 5.806, 20.735], [4.156, 6.031, 18.853], [10.474, 7.975, 19.625], [5.334, 0.745, 18.867], [5.615, 6.01, 20.586], [4.956, 4.378, 14.87], [3.943, 8.067, 15.516], [8.085, 9.485, 20.88], [5.508, 9.511, 20.671], [1.64, 0.498, 16.32], [1.692, 8.417, 15.436], [0.359, 4.065, 15.938], [6.172, 0.708, 16.445], [8.106, 2.386, 20.977], [8.538, 4.395, 15.081], [7.803, 7.025, 15.98], [1.128, 7.407, 17.353], [2.676, 7.88, 18.96], [10.32, 10.422, 11.503], [7.342, 4.88, 12.854]]}, "structure_after_r2SCAN": {"cell_angstrom": [10.5, 10.5, 30.0], "elements": "Si Si O O O O Si Si O Si Si Si O O Si O O O O O Si Si Si O Si Si O O Si Si O Si O O O O O Si Si O O O O O O O O O O O Si O Si O O O Si O O O Si O O O O O O O O Si Si O O O O O O O O Hf Hf O Hf Hf O O Hf O O Hf Hf O O O Hf O O O O O O O Hf O O Hf Hf Hf Hf O O Hf Hf O O O Hf Hf O O O O O O Hf O O Hf Hf O O O O Hf O O Hf O O O Hf O Hf O O O Ba Eu O O Ba O Ba Ba O O Ba Eu O Ba O", "tags": "01010001011101111101010101100000111011110001101110110101101000011001101012222211222222211221121212121111111222211221222111212212121221111122111111111111111111111", "positions_angstrom": [[0.085, 1.847, 6.428], [0.915, 7.888, 9.3], [5.733, 1.923, 9.09], [3.849, 3.346, 12.867], [9.48, 2.924, 5.796], [9.494, 8.159, 6.367], [8.336, 3.964, 6.423], [1.731, 6.787, 11.828], [6.788, 7.422, 6.138], [3.198, 2.5, 11.705], [6.831, 2.25, 10.2], [4.218, 10.253, 13.002], [6.843, 3.628, 5.849], [3.321, 6.699, 11.604], [4.696, 7.524, 11.322], [3.444, 0.841, 11.987], [5.844, 6.387, 11.458], [10.0, 0.679, 14.83], [8.656, 5.58, 6.319], [10.362, 6.452, 15.285], [0.212, 9.227, 6.719], [0.341, 3.853, 11.506], [4.4, 2.756, 8.695], [9.738, 3.633, 12.731], [8.275, 7.118, 6.799], [8.886, 7.178, 9.807], [1.177, 8.09, 10.936], [4.267, 8.167, 5.356], [3.259, 9.254, 6.106], [3.869, 7.798, 8.475], [1.657, 8.867, 5.995], [5.261, 3.991, 6.11], [7.401, 2.434, 13.58], [8.288, 5.918, 10.624], [1.512, 7.218, 13.351], [4.216, 2.88, 5.484], [4.768, 8.901, 12.184], [6.942, 1.024, 12.943], [0.485, 7.707, 14.521], [3.652, 2.957, 10.143], [1.594, 2.156, 5.878], [10.28, 0.24, 6.232], [2.362, 7.375, 8.902], [4.756, 8.0, 9.779], [3.444, 9.748, 14.29], [8.092, 7.309, 8.42], [8.322, 1.74, 9.692], [1.511, 2.707, 11.666], [6.734, 3.827, 10.616], [3.715, 9.208, 7.677], [7.012, 5.277, 11.352], [9.027, 8.545, 10.57], [5.203, 6.975, 6.035], [9.87, 8.73, 13.899], [8.313, 3.641, 8.004], [7.817, 9.501, 15.517], [8.958, 10.017, 14.538], [0.012, 2.103, 8.029], [10.362, 6.69, 9.204], [4.516, 6.73, 7.475], [3.172, 1.799, 6.155], [5.078, 5.465, 5.41], [3.427, 1.845, 7.766], [0.987, 5.359, 11.557], [10.085, 3.56, 10.094], [3.462, 0.288, 5.599], [4.916, 3.97, 7.722], [5.573, 0.519, 13.635], [6.562, 1.24, 11.407], [9.313, 2.744, 8.897], [8.322, 3.801, 13.603], [0.502, 9.185, 8.337], [9.885, 8.966, 17.521], [3.845, 3.97, 22.987], [1.368, 2.214, 24.744], [4.178, 5.719, 24.798], [9.427, 2.212, 24.799], [1.369, 5.717, 24.745], [4.886, 7.471, 19.045], [8.944, 5.823, 19.539], [2.735, 9.216, 23.271], [6.617, 9.218, 24.743], [5.322, 7.465, 24.373], [0.071, 3.962, 24.374], [3.845, 0.467, 22.987], [1.317, 7.467, 22.786], [0.07, 7.463, 24.373], [3.014, 6.045, 17.152], [2.447, 0.571, 19.075], [0.073, 0.462, 24.374], [7.986, 9.215, 23.271], [8.157, -0.026, 13.097], [5.1, 4.129, 18.812], [9.097, 0.464, 22.986], [3.933, 2.305, 18.943], [6.568, 7.463, 22.786], [5.289, 2.298, 20.598], [1.368, 9.214, 24.744], [7.63, 7.406, 19.022], [6.619, 5.718, 24.746], [7.719, 5.791, 21.184], [7.65, 0.444, 18.965], [6.382, 3.995, 20.588], [10.065, 0.083, 19.949], [10.012, 2.119, 17.758], [1.263, 7.303, 20.771], [1.442, 3.923, 20.714], [2.734, 5.719, 23.272], [5.32, 0.465, 24.374], [4.177, 9.215, 24.798], [6.615, 2.214, 24.743], [3.773, 9.25, 19.259], [8.848, 9.197, 19.16], [9.428, 5.713, 24.796], [1.317, 3.966, 22.788], [2.596, 5.732, 21.068], [7.984, 2.212, 23.272], [7.985, 5.714, 23.271], [4.175, 2.219, 24.799], [3.837, 9.244, 17.263], [0.12, 2.451, 20.545], [2.231, 9.24, 21.077], [9.095, 3.961, 22.987], [2.586, 2.225, 21.178], [2.735, 2.218, 23.271], [6.567, 0.465, 22.787], [5.392, 6.493, 15.213], [5.32, 3.967, 24.375], [9.03, 2.008, 19.387], [6.565, 3.967, 22.788], [2.51, 3.91, 19.043], [1.318, 0.468, 22.786], [9.096, 7.464, 22.984], [6.261, 7.469, 20.632], [-0.754, 5.631, 17.77], [4.053, 2.195, 17.017], [6.345, 0.468, 20.634], [8.047, 3.931, 19.342], [3.846, 7.467, 22.985], [9.427, 9.213, 24.798], [1.304, 0.644, 20.694], [0.126, 5.438, 20.555], [3.806, 5.713, 19.024], [10.073, 7.697, 19.852], [5.001, 0.427, 19.033], [5.253, 5.688, 20.761], [4.914, 4.071, 15.071], [3.717, 7.76, 15.65], [7.706, 9.204, 21.067], [5.144, 9.218, 20.853], [1.345, 0.328, 16.586], [1.443, 8.39, 15.63], [0.137, 3.848, 16.138], [5.804, 0.316, 16.557], [7.742, 2.076, 21.157], [8.425, 4.22, 15.122], [7.78, 6.846, 15.941], [0.761, 7.198, 17.453], [2.306, 7.572, 19.132], [10.28, 10.378, 11.547], [7.397, 4.929, 12.878]]}, "run_times": ["melt and quench of 2 cells with the learned potential PET-MAD, 64 runs (161 atoms): 1,944 to 5,264 s each on 4 vCPUs (AMD EPYC, Intel Xeon).", "r²SCAN relaxation in VASP, 128 runs (161 atoms): 1,142 to 6,429 s each on 16 vCPUs (AMD EPYC, Intel Xeon).", "HSE06 single point in VASP, 4 runs (161 atoms): 1,401 to 2,580 s each on 16 vCPUs (AMD EPYC)."]}